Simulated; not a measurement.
{"formula": "AgCuF3", "space_group": "Imma", "property": "band gap", "method": {"name": "HSE06, without phonons or spin–orbit coupling", "program": "dft", "known_error": "In our tests on 44 magnetic insulators of 3d metals, HSE06 missed the measured gap, mostly an edge of absorption, by 0.7 eV on average, and was usually too wide."}, "notes": ["The least direct gap is taken within one spin.", "HSE06's band edges were sought on its k-mesh, at points where the ground state's bands lie at or near their edges, and where its own levels pointed to a narrower gap. So a place that symmetry doesn't fix is usually taken from those bands, and is only rough.", "Excitations within a partly filled d shell can absorb light far below this gap.", "Coordinates of k are in the reciprocal axes of the conventional cell.", "The remaining notes are on the crystal's structure and ground state.", "Without a U, r²SCAN can turn an insulating oxide or halide with moments into a metal.", "r²SCAN can give a metal moments that are too large, or that the real one lacks, and can choose the wrong order."], "caution": "The crystal's structure or ground state is in some doubt; see the notes after the results.", "structure": {"cell": {"a": 5.562, "b": 7.784, "c": 5.603}, "sites": [["Ag", "4e", 0, 0.25, 0.4951], ["Cu", "4a", 0, 0, 0], ["F", "4e", 0, 0.25, 0.9188], ["F", "8g", 0.25, 0.0427, 0.25]], "relaxed_in": "r²SCAN", "starting_structure": "a calculated one from the Alexandria database"}, "values": {"band_gap_eV": 2.93, "gap_type": "indirect", "valence_top_at": "near k = (0.2, 1, 0)", "conduction_bottom_at": "zone-boundary point k = (0, 1, 0)", "least_direct_gap_eV": 2.99, "least_direct_gap_at": "near k = (0.08, 1, 0)", "sizes_of_the_largest_moments_within_atomic_spheres_μB": {"Cu": 0.86}}, "ground_state": {"method": "r²SCAN", "program": "dft", "energy_above_hull_meV_per_atom": 24, "band_gap_eV": 0.0, "magnetic_order": "ferromagnetic"}, "notes_on_the_results": {"notes": ["At their nearest, the two edges' k-points lie 0.23 Å⁻¹ apart.", "Both edges belong to the minority spin.", "HSE06 was started in more than one way, since it can stay in whichever state of an open shell it begins with.", "The run that is given began from a filling of the orbitals that a search in PBEsol+U had found, with a U on the d or f orbitals in its semilocal first stage alone.", "It ends 9.1 meV per atom below the state that HSE06 reaches from r²SCAN's moments alone, on the same structure.", "Its orbitals have less symmetry than the structure, which wasn't relaxed in that state.", "A distortion would probably widen the gap, and an edge may lie at only some of the k-points that the structure makes equivalent.", "The structure was relaxed as a metal's, since r²SCAN leaves it no gap.", "The remaining notes are on the crystal's structure and ground state.", "The crystal lies 24 meV per atom above another structure of this formula, one from the Materials Project in space group P-1."]}, "run_times": {"this_property": ["HSE06 single point with band energies (10 atoms, 5×5×5 k-mesh, bands at 16 k-points, spin-polarised): 69 s on 16 vCPUs (AMD EPYC).", "PBEsol+U single point (10 atoms, 3×3×3 k-mesh, spin-polarised): 9 s on 4 vCPUs (Intel Xeon).", "PBEsol+U single point, 2 runs (10 atoms, 3×3×3 k-mesh, spin-polarised): 5 to 6 s each on 16 vCPUs (Intel Xeon).", "PBEsol+U search for the lowest filling of the orbitals (10 atoms, 3×3×3 k-mesh, spin-polarised, light settings): 1.9 min on 4 vCPUs (Intel Xeon).", "PBEsol+U single point, 3 runs (10 atoms, 3×3×3 k-mesh, spin-polarised): 7 to 15 s each on 16 vCPUs (Intel Xeon), summing to 30 s.", "HSE06 single point with band energies, 3 runs (10 atoms, 5×5×5 k-mesh, spin-polarised): from 3.8 min (bands at 16 k-points) to 7.1 min (bands at 14 k-points) on 16 vCPUs, summing to 15 min.", "Together these used 4.6 vCPU-hours."]}}